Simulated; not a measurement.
{"conductor": "W (bcc)", "boundary": "Σ3 (552)/(112)[1-10] asymmetric tilt boundary", "disorientation_deg": 60.0, "series": ["The resistance of grain boundaries in W (bcc): the misorientation of the (111) twin, on other planes through [1-10]", "The resistance of the Σ3 (552)/(112)[1-10] asymmetric tilt boundary in cubic conductors"], "method": "Landauer transmission at zero bias between two semi-infinite perfect crystals, from plane-wave PAW DFT in our DFT code, in r²SCAN, PBEsol, LAK (the meta-GGA of Lebeda, Aschebrock and Kümmel) and PBEsol+SOC (with spin–orbit coupling), all on one structure. The junction's potential comes from a slab of 117 atoms, with about 15 Å or more of each crystal, k-points that span 38 Å or more, a Gaussian smearing of 0.1 eV and no search for lower electronic states. Each crystal's potential comes from a bulk run of its own. The plane waves fade out smoothly around 330 eV in r²SCAN, 330 eV in PBEsol, 570 eV in LAK and 330 eV in PBEsol+SOC. The conductance per area, G, is averaged over the electrons' energies at 300 K, with the atoms at rest, and is summed over 558 inequivalent k-points in r²SCAN, which the program refined. With G₁ and G₂ the perfect crystals' ballistic conductances, the specific resistance is 1/G − (1/G₁ + 1/G₂)/2, a formula that takes the arriving electrons' directions to be randomised. 1 fΩ m² is 10⁻¹⁵ Ω m². In r²SCAN, PBEsol, LAK and PBEsol+SOC we left out the program's second self-consistent run, at 300 K and on refined k-points.", "structure_found_by": "The clean boundary is flat, ordered and at 0 K. 1,172 trials on interatomic potentials, ranked by the learned potential PET-MAD, proposed its forms. r²SCAN relaxed the best in a periodic bicrystal, whose boundaries are about 14 Å apart, and this is the lowest that ended soundly, or the simplest that ties with it. It was then set between two perfect crystals at r²SCAN's lattice, which were held at the offset of that bicrystal's grains, and r²SCAN relaxed the 20 Å between them again, in a slab with about 7 Å or more of each.", "tests": "On 15 ordered grain boundaries in 11 conductors, 25 Å of each crystal in the slab changed the resistance by at most 0.5%. Relaxing a region about 10 Å thicker around each of those boundaries changed its resistance by at most 2%. As a second code, SIESTA with TBtrans repeated 200 of our smaller ordered boundaries in PBEsol, on the same structures and by the same formula. Of those, 95 had a guest, and 183 were drawn at random. It gave no result on 2 more. Our DFT code's whole resistance differed from SIESTA's by a median 1.3%, and by at most 20%.", "lab_check": "This method missed its lab check. As a share of what measured polycrystals show for each boundary crossed, which is itself uncertain by up to twofold, the median resistance of clean coincidence boundaries was about 90% in Al, 20% in Cu and 20% in Ni. Against less certain measurements it was about 50% in Au and 80% in Mo. Aluminium's coherent twin resisted 9 times as much as in its one measurement, in each of two programs. Earlier studies by this method missed too, as real boundaries in bulk metals resisted more than the calculated ones.", "doubts": ["Some of these results are doubtful; see the notes after them."], "results": {"r²SCAN": {"specific_resistance_fOhm_m2": 1.55, "conductance_per_fOhm_m2": 0.3632, "perfect_crystal's_ballistic_conductance_per_fOhm_m2": {"lower grain": 0.826, "upper grain": 0.835}, "percent_of_channels_reflected": {"lower grain": 56.1, "upper grain": 56.5}, "percent_that_must_reflect_for_want_of_a_channel_at_the_same_wavevector_of_this_cell": {"lower grain": 13.0, "upper grain": 14.0}, "program's_estimate_of_the_k_sum's_error_in_the_conductance_percent": 0.8}, "PBEsol": {"specific_resistance_fOhm_m2": 1.44, "conductance_per_fOhm_m2": 0.3946, "perfect_crystal's_ballistic_conductance_per_fOhm_m2": {"lower grain": 0.911, "upper grain": 0.919}, "percent_of_channels_reflected": {"lower grain": 56.7, "upper grain": 57.1}, "percent_that_must_reflect_for_want_of_a_channel_at_the_same_wavevector_of_this_cell": {"lower grain": 14.0, "upper grain": 14.0}, "program's_estimate_of_the_k_sum's_error_in_the_conductance_percent": 0.6}, "LAK": {"specific_resistance_fOhm_m2": 1.8, "conductance_per_fOhm_m2": 0.3141, "perfect_crystal's_ballistic_conductance_per_fOhm_m2": {"lower grain": 0.718, "upper grain": 0.731}, "percent_of_channels_reflected": {"lower grain": 56.3, "upper grain": 57.0}, "percent_that_must_reflect_for_want_of_a_channel_at_the_same_wavevector_of_this_cell": {"lower grain": 12.0, "upper grain": 14.0}, "program's_estimate_of_the_k_sum's_error_in_the_conductance_percent": 0.7}, "PBEsol+SOC": {"specific_resistance_fOhm_m2": 1.6, "conductance_per_fOhm_m2": 0.3466, "perfect_crystal's_ballistic_conductance_per_fOhm_m2": {"lower grain": 0.774, "upper grain": 0.782}, "percent_of_channels_reflected": {"lower grain": 55.2, "upper grain": 55.7}, "percent_that_must_reflect_for_want_of_a_channel_at_the_same_wavevector_of_this_cell": {"lower grain": 15.0, "upper grain": 16.0}, "program's_estimate_of_the_k_sum's_error_in_the_conductance_percent": 0.7}}, "range_across_methods_as_percent_of_their_mean": 22.7, "resistivity_that_one_such_boundary_across_a_line_every_10_nm_would_add_uOhm_cm": {"r²SCAN": 15.5, "PBEsol": 14.4, "LAK": 18.0, "PBEsol+SOC": 16.0}, "copper_calculated_likewise": {"boundary": "Σ5 (210)[001] symmetric tilt boundary", "specific_resistance_fOhm_m2": {"r²SCAN": 0.142, "PBEsol": 0.14, "LAK": 0.146}, "this_boundary's_over_that": {"r²SCAN": 11, "PBEsol": 10, "LAK": 12}}, "the_boundary": {"about": "In r²SCAN, for the clean boundary in the periodic bicrystal. A bond joins atoms within 3.83 Å. An atom is disturbed if its neighbours lie, as a root mean square, over a tenth of the shortest bond from their places in either grain.", "lattice_constants_A": [3.169, 3.169, 3.169], "energy_J_m2": 2.444, "excess_volume_A3_per_A2": 0.3, "repeat's_area_A2": 36.9, "the_boundary's_plane_is": "no mirror or glide plane", "disturbed_atoms_per_nm2": 32.5, "net_bonds_missing_per_nm2": 21.7, "shortest_distances_A": {"bicrystal": {"W–W": 2.49}, "bulk": {"W–W": 2.74}}}, "its_electrons": {"method": "r²SCAN", "percent_reflected_at_0.15_eV_below_the_Fermi_level_at_it_and_0.15_eV_above": [55, 56, 60], "least_and_most_Bader_charge_e": {"between_the_crystals": {"W": [-0.22, 0.2]}, "in_the_lower_crystal": {"W": 0.01}}}, "structure": {"repeat_in_the_plane_A": [[4.4816, 0.0, 0.0], [0.0, 8.2333, 0.0]], "lower_crystal": {"fills_the_heights_below_A": 3.379, "vectors_A": [[-4.4816, 0.0, 0.0], [0.0, -8.2333, 0.0], [2.2408, -1.5247, 0.4312]], "atoms_A": [["W", 3.361, 4.879, 6.182]]}, "atoms_between_A": [["W", 3.361, 5.79, 3.596], ["W", 1.12, 4.271, 4.027], ["W", 3.361, 2.746, 4.453], ["W", 1.12, 1.222, 4.886], ["W", 3.361, 7.934, 5.319], ["W", 1.12, 6.409, 5.747], ["W", 3.361, 4.884, 6.181], ["W", 1.12, 3.36, 6.608], ["W", 3.361, 1.831, 7.045], ["W", 1.12, 0.301, 7.471], ["W", 3.361, 7.016, 7.907], ["W", 1.12, 5.485, 8.347], ["W", 3.361, 3.961, 8.775], ["W", 1.12, 2.441, 9.181], ["W", 3.361, 0.909, 9.644], ["W", 1.12, 7.613, 10.07], ["W", 3.361, 6.1, 10.472], ["W", 1.12, 4.565, 10.938], ["W", 3.361, 3.043, 11.35], ["W", 1.12, 1.56, 11.691], ["W", 3.361, 8.222, 12.307], ["W", 1.12, 6.683, 12.649], ["W", 3.361, 5.198, 12.936], ["W", 1.12, 3.581, 13.662], ["W", 1.12, 0.723, 14.05], ["W", 3.361, 7.134, 15.012], ["W", 3.361, 1.644, 15.128], ["W", 3.361, 4.318, 15.269], ["W", 1.12, 2.546, 16.399], ["W", 1.12, 5.292, 16.41], ["W", 1.12, 7.988, 16.42], ["W", 3.361, 6.198, 17.684], ["W", 3.361, 0.707, 17.695], ["W", 3.361, 3.443, 17.735], ["W", 1.12, 1.612, 18.982], ["W", 1.12, 4.367, 18.99], ["W", 1.12, 7.108, 18.996], ["W", 3.361, 5.278, 20.289], ["W", 3.361, 8.018, 20.294], ["W", 3.361, 2.526, 20.299], ["W", 1.12, 0.694, 21.582], ["W", 1.12, 6.182, 21.581], ["W", 1.12, 3.44, 21.583], ["W", 3.361, 1.618, 22.873], ["W", 3.361, 7.107, 22.874], ["W", 3.361, 4.363, 22.878]], "upper_crystal": {"fills_the_heights_above_A": 23.521, "vectors_A": [[0.0, -2.7444, 0.0], [4.4816, 0.0, 0.0], [-2.2408, 0.9148, 1.2937]], "atoms_A": [["W", 3.361, -0.22, 20.286]]}}, "notes_on_the_results": {"doubts": ["In the transmission's longer slab r²SCAN leaves a force of 0.12 eV/Å on a relaxed atom."]}, "run_times": ["r²SCAN relaxation between two leads, in our DFT code (77 atoms): 174 s on 32 vCPUs (Intel Xeon).", "r²SCAN transmission in our DFT code (117 atoms): 1,308 s on 32 vCPUs (Intel Xeon).", "PBEsol transmission in our DFT code (117 atoms): 1,040 s on 32 vCPUs (AMD EPYC).", "LAK transmission in our DFT code (117 atoms): 2,382 s on 32 vCPUs (Intel Xeon).", "PBEsol+SOC transmission in our DFT code (117 atoms): 428 s on one H100."]}